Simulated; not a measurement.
{"formula": "CuPdSbSe3", "space_group": "P2_12_12_1", "property": "band gap", "method": {"name": "HSE06, without phonons or spin–orbit coupling, but for the values that name the coupling", "program": "dft", "known_error": "In our tests on nine compounds of Pd, Pt or Ir without moments, none an oxide, fluoride or chloride, HSE06 missed the measured gap by 0.3 eV on average, either way."}, "notes": ["HSE06's band edges were sought on its k-mesh, at points where the ground state's bands lie at or near their edges, and where its own levels pointed to a narrower gap. So a place that symmetry doesn't fix is usually taken from those bands, and is only rough.", "The change that spin–orbit coupling makes to the gap is from HSE06 made self-consistent with it.", "Coordinates of k are in the reciprocal axes of the conventional cell."], "structure": {"cell": {"a": 5.195, "b": 7.931, "c": 13.363}, "sites": [["Cu", "4a", 0.0316, 0.1141, 0.4377], ["Pd", "4a", 0.009, 0.6344, 0.7503], ["Sb", "4a", 0.0531, 0.1247, 0.1314], ["Se", "4a", 0.2192, 0.1339, 0.9138], ["Se", "4a", 0.2316, 0.6303, 0.9155], ["Se", "4a", 0.2504, 0.6183, 0.2039]], "relaxed_in": "r²SCAN", "starting_structure": "a calculated one from the Open Quantum Materials Database"}, "values": {"band_gap_eV": 1.07, "gap_type": "indirect", "valence_top_at": "near k = (0.39, 0.16, 0)", "conduction_bottom_at": "near k = (0.33, 0, 0)", "least_direct_gap_eV": 1.1, "least_direct_gap_at": "near k = (0.33, 0, 0)", "band_gap_with_spin_orbit_eV": 1.02, "gap_type_with_spin_orbit": "indirect, but nearly direct", "least_direct_gap_with_spin_orbit_eV": 1.04}, "ground_state": {"method": "r²SCAN", "program": "dft", "energy_above_hull_meV_per_atom": 0, "band_gap_eV": 0.52, "band_gap_with_spin_orbit_eV": 0.49, "magnetic_order": "none"}, "notes_on_the_results": {"notes": ["At their nearest, the two edges' k-points lie 0.14 Å⁻¹ apart."]}, "run_times": {"this_property": ["HSE06 single point with band energies (24 atoms, 30 k-points, bands at 12 k-points): 1.8 min on 32 vCPUs (AMD EPYC).", "HSE06 single point with band energies (24 atoms, 8 k-points, bands at 2 k-points): 56 s on 16 vCPUs (AMD EPYC).", "HSE06+SOC single point with band energies (24 atoms, 8 k-points, bands at 2 k-points): 4.9 min on 32 vCPUs (AMD EPYC).", "Together these used 3.8 vCPU-hours."]}}